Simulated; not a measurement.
{"formula": "Y3SiS2", "space_group": "P-3m1", "property": "plasma frequency and Fermi velocity", "method": {"name": "r²SCAN", "program": "The DFT code and BoltzTraP2 26.3.1", "known_error": "In our tests on 28 metals, its plasma frequencies missed the measured ones by 13% in the median and were mostly too high, most of all in the magnets Fe and FeSn, at 1.7 and 2.6 times the measured."}, "notes": ["BoltzTraP2 interpolated the bands from 449 irreducible k-points. The sums over the Fermi surface are at 300 K, without spin–orbit coupling. The plasma frequency is Drude's, unscreened. All electrons are taken to have one mean free path λ, which isn't calculated. Correlations that make electrons heavier are left out."], "caution": "The crystal's structure or ground state is in some doubt; see the notes after the results.", "values": {"plasma_frequency_eV": 3.89, "rms_fermi_velocity_1e5_m_per_s": 6.65, "resistivity_times_mean_free_path_1e-16_ohm_m2": 22.0, "lowest_plasma_frequency_eV": 3.65, "highest_plasma_frequency_eV": 4.0, "resistivity_times_mean_free_path_along_best_axis_1e-16_ohm_m2": 20.9, "resistivity_times_mean_free_path_along_worst_axis_1e-16_ohm_m2": 24.6}, "structure": {"cell": {"a": 4.013, "c": 9.769}, "sites": [["Y", "1a", 0, 0, 0], ["Y", "2d", "1/3", "2/3", 0.337], ["Si", "1b", 0, 0, 0.5], ["S", "2d", "1/3", "2/3", 0.8413]], "relaxed_in": "r²SCAN", "starting_structure": "a guess, made by putting other elements into another crystal's structure, and relaxing or resizing it with learned potentials"}, "ground_state": {"method": "r²SCAN", "program": "dft", "energy_above_hull_meV_per_atom": 67, "magnetic_order": "none"}, "notes_on_the_results": {"notes": ["The plasma frequency is 4.00 eV in the ab plane and 3.65 along c, with a root mean square of 3.89. On their own k-mesh, these sums have 0.30 states per eV and atom at the Fermi level.", "The resistivity times λ is 20.9 × 10⁻¹⁶ Ω m² in the ab plane and 24.6 along c, with a harmonic mean of 22.0.", "The remaining notes are on the crystal's structure and ground state.", "The crystal lies 67 meV per atom above another structure of this formula, one from the Materials Project in space group Immm."]}, "run_times": {"this_property": ["r²SCAN single point with band energies, 2 runs (6 atoms, 400 k-points): 16 s (bands at 183 k-points) and 20 s (bands at 69 k-points) on 4 vCPUs (Intel Xeon).", "r²SCAN single point with band energies, 3 runs (6 atoms, 400 k-points): from 6 s to 11 s (both of those: bands at 320 k-points) on 16 vCPUs (Intel Xeon), summing to 23 s.", "BoltzTraP2, band interpolation and Boltzmann transport, 3 runs (6 atoms, 4 bands): from 4 s (183 irreducible k-points) to 6 s (449 irreducible k-points) on 4 vCPUs (AMD EPYC), summing to 15 s.", "Together these used 9.5 vCPU-minutes."]}}